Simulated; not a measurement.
{"formula": "CsYScI6", "space_group": "C2", "property": "magnetic ordering temperature, exchange couplings and magnons", "method": {"name": "r²SCAN+rVV10 fit to collinear orders' energies, with a classical Monte Carlo", "program": "The DFT code and UppASD 6.0.2", "known_error": "On insulators in our tests, it came within a quarter of the measured ordering temperature for 8 of 17, and was mostly too high."}, "notes": ["The couplings are from the energies of collinear orders, with the relaxed crystal held. 12 runs were made, in cells of up to 36 atoms. The k-meshes have 15 to 24 points.", "The Curie–Weiss temperature is much rougher than an ordering temperature, and can have the wrong sign where couplings compete.", "A coupling's neighbours are the number of such pairs that an atom of its first site has, on average.", "With the same couplings, quantum spins S would have mean-field and Curie–Weiss temperatures (S + 1)/S times as large as these classical ones.", "The values leave out spin–orbit coupling.", "The remaining notes are on the crystal's structure and ground state.", "Without a U, the gap in r²SCAN+rVV10 of a compound with moments on an open d shell can be several times too narrow.", "r²SCAN+rVV10 can choose the wrong magnetic order, or give one to a crystal that really has none."], "caution": "Some of these results are doubtful; see the notes after them.", "structure": {"cell": {"a": 7.501, "b": 12.723, "c": 9.012, "beta": 93.28}, "sites": [["Cs", "2a", 0, 0, 0], ["Y", "2b", 0, 0.6496, 0.5], ["Sc", "2b", 0, 0.35, 0.5], ["I", "4c", 0.13, 0.4955, 0.2793], ["I", "4c", 0.1544, 0.1775, 0.3143], ["I", "4c", 0.1645, 0.8282, 0.3182]], "relaxed_in": "r²SCAN+rVV10", "starting_structure": "a calculated one from the Alexandria database"}, "values": {"neel_temperature_K": 4.5, "mean_field_temperature_K": 10, "curie_weiss_temperature_K": -10, "model_keeps_the_order": true, "magnon_bandwidth_meV": 5.4, "fastest_magnon_speed_km_per_s": 5.2, "mean_spins_with_what_they_induce_μB": {"Sc": 1.0}, "chief_couplings": [{"pair": "Sc–Sc", "distance_Å": 7.38, "neighbours": 4, "spins": "opposed", "J_meV": -0.68}]}, "ground_state": {"method": "r²SCAN+rVV10", "program": "dft", "energy_above_hull_meV_per_atom": 61, "magnetic_order": "antiferromagnetic"}, "notes_on_the_results": {"notes": ["They are fitted to E = −Σ J e·e over pairs of unit vectors, so a positive J favours parallel spins. There are 3 couplings, out to 9.0 Å, which take in those of longer bonds. Of the couplings, 2 are too small to tell from none, and taken as none. The fit misses the energies by 0.06 meV per spin, where those energies span 2.8 meV per spin. So large a misfit could hide weak couplings that matter, so the results are rough.", "All of one atom's couplings add up to: Sc +2.71 meV. In such a sum each counts as positive where it favours this order. In the model, parallel spins lie 2.7 meV per spin above this order, with the structure held.", "In the model this order is stable against every small turn, so no spiral, canting or other order lies lower.", "In one direction its order has next to no stiffness, since its layers or chains are hardly coupled or since couplings cancel, and a lone layer or chain of such spins never quite orders. So the Monte Carlo's figure is only an estimate: the temperature at which the order spreads across the finite sample that was simulated, or across one of its layers. Whether and where the real crystal orders would depend on its anisotropy and on quantum fluctuations, which are left out.", "The magnons are from linear spin-wave theory without anisotropy. The long waves' speed in the slowest direction couldn't be settled."]}, "run_times": {"this_property": ["r²SCAN+rVV10 single point, 12 runs (spin-polarised): from 21 s (18 atoms, 24 k-points) to 76 s (36 atoms, 15 k-points) on 16 vCPUs (Intel Xeon), summing to 8.1 min.", "UppASD, classical Heisenberg Monte Carlo temperature scan with the model's ground state and spin waves (2 spins and 4 couplings per cell, supercells of some thousands of spins): 28 s on 16 vCPUs (AMD EPYC).", "Together these used 2.3 vCPU-hours."]}}